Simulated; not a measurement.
{"formula": "AcMgPtZn2", "space_group": "Imm2", "property": "electric field gradients and quadrupole couplings", "method": {"name": "r²SCAN", "program": "dft", "known_error": "In our tests on 74 crystals, 83 quadrupole couplings of various elements lay typically 10% from the measured ones, and within 25% four times in five, though small ones can be far off."}, "notes": ["The gradients are for atoms at rest. Vzz is the tensor's principal value of largest size. A coupling is the size of eQVzz/h, for the isotope's tabulated quadrupole moment Q (Stone, IAEA, INDC(NDS)-0833, 2021). A site's number counts its element's sites in the structure's order.", "Spin–orbit coupling is left out, which can move the gradients at and beside Pt. In our tests it moved some heavy elements' by next to nothing, and Bi's in Bi₂Se₃ by over half.", "We haven't compared a gradient at Ac with measurement, so the known error doesn't cover it."], "caution": "Some of these results are doubtful; see the notes after them.", "structure": {"cell": {"a": 4.181, "b": 4.272, "c": 12.07}, "sites": [["Ac", "2a", 0, 0, 0], ["Mg", "2b", 0, 0.5, 0.2407], ["Pt", "2a", 0, 0, 0.6], ["Zn", "2a", 0, 0, 0.3814], ["Zn", "2b", 0, 0.5, 0.7423]], "relaxed_in": "r²SCAN", "starting_structure": "a calculated one from the Alexandria database"}, "values": {"sites": {"Ac": {"Vzz_1e21_V_per_m2": 15.8, "asymmetry": 0.28}, "Mg": {"Vzz_1e21_V_per_m2": 0.8, "asymmetry": 0.69, "isotope": "25Mg", "quadrupole_coupling_size_MHz": 3.86, "highest_NQR_line_MHz": 1.08}, "Pt": {"Vzz_1e21_V_per_m2": null}, "Zn1": {"Vzz_1e21_V_per_m2": -4.06, "asymmetry": 0.03, "Vzz_axis": "along c (towards a neighbouring Pt)", "isotope": "67Zn", "quadrupole_coupling_size_MHz": 12.0, "highest_NQR_line_MHz": 3.59}, "Zn2": {"Vzz_1e21_V_per_m2": 2.25, "asymmetry": 0.78, "Vzz_axis": "along a", "isotope": "67Zn", "quadrupole_coupling_size_MHz": 6.63, "highest_NQR_line_MHz": 1.82}}}, "ground_state": {"method": "r²SCAN", "program": "dft", "energy_above_hull_meV_per_atom": 40, "magnetic_order": "none"}, "notes_on_the_results": {"notes": ["In 10²¹ V/m², Vzz comes out as −21.0 (asymmetry 0.63) at Pt. That isn't given as a value, since it's what is left of large parts that cancel, on which our codes have disagreed.", "At Ac and Mg, a coarser mesh of k-points may change the gradient by up to a quarter, or by 0.04 × 10²¹ V/m² where it is small."]}, "run_times": {"this_property": ["r²SCAN single point with electric field gradients (5 atoms, 3,840 k-points): 39 s on 16 vCPUs (AMD EPYC).", "r²SCAN single point with electric field gradients (5 atoms, 1,920 k-points): 46 s on 4 vCPUs (AMD EPYC).", "Together these used 13 vCPU-minutes."]}}